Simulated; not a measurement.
{"molecule": "Ru(PF3)4", "what": "How tetrakis(trifluorophosphine)ruthenium ionises, takes up an electron and breaks into ions, in the gas", "formula": "F12P4Ru", "ligands": {"PF3": "trifluorophosphine"}, "about": "Each species is calculated as one molecule in vacuum, in its lowest form found. Molecules are chosen to fill series, and some have never been made.", "series": ["The ions of M(PF3)4, in the gas", "The ions of RuHₙ(PF3)4, in the gas", "The ions of Ru(CO)₄₋ₙ(PF3)ₙ, in the gas", "The ions of Ru(PF3)ₙ, in the gas", "Ions by the loss of PF3 from M(PF3)4, in the gas", "Ions by the loss of PF3 from RuHₙ(PF3)4, in the gas", "Ions by the loss of PF3 from Ru(PF3)ₙ, in the gas"], "method": {"program": "PySCF 2.15.1, with density fitting. Our own code converges most of its orbitals, by direct minimisation, moves the atoms, and does some of its sums in a faster order.", "structures": "Relaxed in ωB97X-D3(BJ) and def2-TZVP (def2-SVP on C and H past 12 atoms), with core potentials beyond Kr, and with diffuse s and p functions for an anion. Differences of its forces gave the harmonic vibrations. Hirshfeld's charges and spins rest on spherical, spin-restricted Hartree–Fock atoms in their ground configurations, with fractional fillings.", "search": "A neutral's shapes, conformers and spins were searched with the learned potential OrbMol-v2, and then with DFT. Each ion was relaxed in its likely spins, first in def2-SVP, from the neutral's structure, from forms that the potential proposed and, with up to 8 atoms, from stretched and bent ones. It's the lowest form that any start reached, even if its bonds changed. Other isomers weren't searched for, and may lie lower.", "energies": "Differences of single points on those structures, with all electrons and scalar relativity (X2C), in x2c-TZVPPall with diffuse s, p and d functions (on H, x2c-TZVPall with a diffuse s). Each electronic state is the lowest found in ωB97X-D3(BJ), and the other methods start from it. Open shells are unrestricted, and so is a singlet where that was found to lower it. The main method is ωB97M-V, whose VV10 term is added after convergence, and B2GP-PLYP is a double hybrid. Each species has the spin that is lowest in ωB97M-V, unless all three other functionals put another lower. PBE0, and r²SCAN more so, tend to spread a hole or an extra electron too widely, which makes such ions too stable. An anion counts only if it holds its electron, in ωB97M-V and at its own structure, since the energy of one that doesn't depends on the basis.", "shared_terms": "Every method's value includes the same spin–orbit shift, from two-component X2C with Boettger's screening, in a split-valence basis, with 30% exact and 70% non-collinear Slater exchange, whose spin part is scaled where a transition metal's spin would otherwise change. In tests that scaling itself lowered a state by up to 0.14 eV (2% of an ionisation energy), and which states had it isn't recorded. The shift can also miss much of a degenerate level's lowering, which matters most in small radicals of heavy metals. Adiabatic values and thresholds are for 0 K, with the same unscaled zero-point energies. Vertical ones have none. An affinity is positive where the anion lies below the neutral.", "neutrals_whose_search_was_refined_in_PBE0-D3(BJ)_in_dft": ["Ru(PF3)4", "Ru(PF3)3", "PF3"]}, "checks_against_measurements": ["On 24 measured vertical ionisation energies of transition metals' compounds (d⁰ and d¹⁰ halides and oxides, metallocenes and two carbonyls), ωB97M-V is off by a mean of 0.22 eV (2.3%), which passes the limit of 5% that was set beforehand, as do its trends. It had no case like this one, so this counts as unchecked.", "On 23 measured adiabatic ionisation energies of transition metals' compounds (small oxides, carbonyls, Cp compounds and three monofluorides), ωB97M-V is off by a mean of 0.22 eV (2.9%), which passes the limit of 5% that was set beforehand, as do its trends. It had no case like this one, so this counts as unchecked.", "On 36 measured adiabatic electron affinities of transition metals' compounds (mostly oxides and carbonyls, with only two halides), ωB97M-V is off by a mean of 0.20 eV (9.8%), which passes the limit of 12% that was set beforehand, as do its trends. It had no case like this one, so this counts as unchecked.", "On 14 measured vertical detachment energies (two thirds of them of metal halides' closed-shell anions), ωB97M-V is off by a mean of 0.13 eV (2.7%), but that is too few to judge. It gave no value for 1 more. Its mean signed error is -2.0%, and its largest is 0.22 eV. Its differences between related molecules are 17% off, and 5 of the 5 that are clearly not zero have the right sign. The other methods' mean errors are PBE0-D3(BJ) 11.1% on 14, r²SCAN-D4 15.0% on 14, B2GP-PLYP-D3(BJ) 5.4% on 14, CCSD(T) 1.2% on 14.", "On 16 measured thresholds of dissociative ionisation (of halomethanes, three hydrides and three carbonyls), ωB97M-V is off by a mean of 0.25 eV (2.1%), which passes the limit of 3% that was set beforehand, as do its trends. It had no case like this one, so this counts as unchecked.", "Vertical affinities and the other thresholds have no check of their own."], "check_of_the_search": "120 of these molecules, of up to 25 atoms, were drawn at random and calculated again from other starts, with twice the search. Of 63 main-group ones, 59 kept their ionisation energies and adiabatic affinity within 0.05 eV (about 0.5% of an ionisation energy), and in 1 a value changed by over 0.2 eV or only one search found the ion. Of 57 with a transition metal, 54 kept their ionisation energies and adiabatic affinity within 0.05 eV (about 0.5% of an ionisation energy), and in none a value changed by over 0.2 eV or only one search found the ion.", "check_in_a_second_code": "Psi4 1.11 repeated ωB97M-V's single points for 56 small molecules drawn at random, from its own first guess and with no search for the electronic state. Of 99 adiabatic ionisation energies and affinities, 88 agree within 0.02 eV (about 0.2% of an ionisation energy, or 1% of an affinity), and 9 differ by over 0.1 eV. In 8 of those Psi4's total energies are the higher, as they would be if it stopped in a higher state. The median difference is 0.3 meV. ", "doubts": ["Some of these results are doubtful; see the notes after them."], "ionisation": {"vertical_ionisation_energy": {"eV": {"ωB97M-V": 8.51, "PBE0-D3(BJ)": 8.46, "r²SCAN-D4": 8.36, "B2GP-PLYP-D3(BJ)": 8.83}, "agreement": "They agree on its sign, and span 0.47 eV (6% of ωB97M-V's).", "of_which_eV": {"spin–orbit": -0.01}}, "adiabatic_ionisation_energy": {"eV": {"ωB97M-V": 7.39, "PBE0-D3(BJ)": 7.43, "r²SCAN-D4": 7.5, "B2GP-PLYP-D3(BJ)": 7.82}, "agreement": "They agree on its sign, and span 0.43 eV (6% of ωB97M-V's).", "of_which_eV": {"zero-point": 0.02, "spin–orbit": -0.01}}, "the_ion's_relaxation_from_the_neutral's_structure_in_ωB97M-V_eV": -1.14, "the_orbital_that_is_emptied_in_ωB97M-V": {"percent_on": {"Ru 4d": 58, "P 3p": 19, "P 3s": 9, "F 2p": 8, "beyond the free atoms' filled and partly filled shells": 5}, "rms_radius_Å": 1.7, "without_that_electron_it_is_a": "doublet"}}, "attachment": {"vertical_electron_affinity": {"eV": {"ωB97M-V": 1.84, "PBE0-D3(BJ)": 1.87, "r²SCAN-D4": 1.87, "B2GP-PLYP-D3(BJ)": 1.99}, "agreement": "They agree on its sign, and span 0.15 eV (8% of ωB97M-V's).", "of_which_eV": {"spin–orbit": 0.0}}, "adiabatic_electron_affinity": {"eV": {"ωB97M-V": 2.9, "PBE0-D3(BJ)": 2.92, "r²SCAN-D4": 2.96, "B2GP-PLYP-D3(BJ)": 3.0}, "agreement": "They agree on its sign, and span 0.10 eV (3% of ωB97M-V's).", "of_which_eV": {"zero-point": 0.07, "spin–orbit": 0.0}}, "anion's_vertical_detachment_energy": {"eV": {"ωB97M-V": 3.89, "PBE0-D3(BJ)": 3.92, "r²SCAN-D4": 3.84, "B2GP-PLYP-D3(BJ)": 4.12}, "agreement": "They agree on its sign, and span 0.28 eV (7% of ωB97M-V's).", "of_which_eV": {"spin–orbit": -0.01}}, "the_ion's_relaxation_from_the_neutral's_structure_in_ωB97M-V_eV": -0.99, "the_extra_electron's_orbital_in_the_relaxed_anion_in_ωB97M-V": {"percent_on": {"Ru 4d": 39, "P 3p": 26, "P 3s": 13, "F 2p": 9, "beyond the free atoms' filled and partly filled shells": 8}, "rms_radius_Å": 1.9, "without_that_electron_it_is_a": "singlet"}}, "breaking": {"a_threshold_is": "The least energy that an electron has to bring, for two parts at rest in their lowest forms. An ion can appear later than that, since no barrier or rate of breaking is calculated, and attachment happens only at the molecule's resonances, which aren't calculated either. A negative threshold means that the step gives out energy. To break a bond into neutrals or an ion pair, an electron usually has to excite the molecule first, which can take several eV more than the energy given. Only the breaks that are listed were calculated, and another, such as one within a ligand or the loss of H2 or HX, may need less.", "breaks": [{"parts": [{"species": "Ru(PF3)3", "name": "tris(trifluorophosphine)ruthenium", "spins": {"Ru(PF3)3": "singlet", "Ru(PF3)3⁺": "doublet", "Ru(PF3)3⁻": "doublet"}, "in_ωB97M-V_eV": {"adiabatic ionisation energy": 7.24, "adiabatic electron affinity": 2.54}}, {"species": "PF3", "name": "phosphorus trifluoride", "spins": {"PF3": "singlet", "PF3⁺": "doublet", "PF3⁻": "doublet"}, "in_ωB97M-V_eV": {"adiabatic ionisation energy": 11.4, "adiabatic electron affinity": -0.36}}], "thresholds": [{"bond dissociation energy at 0 K": "Ru(PF3)4 → Ru(PF3)3 + PF3", "eV": {"ωB97M-V": 1.8, "PBE0-D3(BJ)": 1.93, "r²SCAN-D4": 1.93, "B2GP-PLYP-D3(BJ)": 2.02}, "agreement": "They agree on its sign, and span 0.22 eV (12% of ωB97M-V's).", "of_which_eV": {"zero-point": -0.07, "spin–orbit": 0.0}}, {"dissociative ionisation": "e⁻ + Ru(PF3)4 → Ru(PF3)3⁺ + PF3 + 2 e⁻", "eV": {"ωB97M-V": 9.04, "PBE0-D3(BJ)": 9.23, "r²SCAN-D4": 9.31, "B2GP-PLYP-D3(BJ)": 9.68}, "agreement": "They agree on its sign, and span 0.64 eV (7% of ωB97M-V's).", "of_which_eV": {"zero-point": -0.05, "spin–orbit": -0.01}, "dissociation_energy_of_Ru(PF3)4⁺_into_these_in_ωB97M-V_eV": 1.65}, {"dissociative ionisation": "e⁻ + Ru(PF3)4 → Ru(PF3)3 + PF3⁺ + 2 e⁻", "eV": {"ωB97M-V": 13.2, "PBE0-D3(BJ)": 13.11, "r²SCAN-D4": 12.95, "B2GP-PLYP-D3(BJ)": 13.27}, "agreement": "They agree on its sign, and span 0.32 eV (2% of ωB97M-V's).", "of_which_eV": {"zero-point": -0.04, "spin–orbit": 0.0}, "dissociation_energy_of_Ru(PF3)4⁺_into_these_in_ωB97M-V_eV": 5.81}, {"dissociative attachment": "e⁻ + Ru(PF3)4 → Ru(PF3)3⁻ + PF3", "eV": {"ωB97M-V": -0.74, "PBE0-D3(BJ)": -0.62, "r²SCAN-D4": -0.65, "B2GP-PLYP-D3(BJ)": -0.63}, "agreement": "They agree on its sign, and span 0.12 eV (16% of ωB97M-V's).", "of_which_eV": {"zero-point": -0.13, "spin–orbit": 0.0}, "dissociation_energy_of_Ru(PF3)4⁻_into_these_in_ωB97M-V_eV": 2.16}, {"dissociative attachment": "e⁻ + Ru(PF3)4 → Ru(PF3)3 + PF3⁻", "eV": {"ωB97M-V": 2.16, "PBE0-D3(BJ)": 2.13, "r²SCAN-D4": 2.1, "B2GP-PLYP-D3(BJ)": 2.36}, "agreement": "They agree on its sign, and span 0.26 eV (12% of ωB97M-V's).", "of_which_eV": {"zero-point": -0.16, "spin–orbit": 0.0}, "dissociation_energy_of_Ru(PF3)4⁻_into_these_in_ωB97M-V_eV": 5.06}, {"ion pair": "e⁻ + Ru(PF3)4 → Ru(PF3)3⁺ + PF3⁻ + e⁻", "eV": {"ωB97M-V": 9.41, "PBE0-D3(BJ)": 9.43, "r²SCAN-D4": 9.48, "B2GP-PLYP-D3(BJ)": 10.02}, "agreement": "They agree on its sign, and span 0.61 eV (6% of ωB97M-V's).", "of_which_eV": {"zero-point": -0.13, "spin–orbit": -0.01}}]}], "notes": ["In ωB97M-V the lowest dissociative ionisation here is e⁻ + Ru(PF3)4 → Ru(PF3)3⁺ + PF3 + 2 e⁻, at 9.04 eV. It's the lowest in the other methods too.", "In ωB97M-V the lowest dissociative attachment here is e⁻ + Ru(PF3)4 → Ru(PF3)3⁻ + PF3, at -0.74 eV. It's the lowest in the other methods too."]}, "structures": [{"species": "Ru(PF3)4", "spin": "singlet", "spins_relaxed": ["singlet", "triplet"], "electronic_energies_of_other_low_spins_over_this_one_eV": {"triplet": {"ωB97M-V": 0.44, "PBE0-D3(BJ)": 0.36, "r²SCAN-D4": 0.31, "B2GP-PLYP-D3(BJ)": 0.58}}, "in_ωB97X-D3(BJ)": {"parts": [{"part": "Ru", "count": 1, "Hirshfeld_charge_e": -0.05}, {"part": "PF3", "count": 2, "distances_Å": {"Ru–P": 2.224}, "Hirshfeld_charge_e": 0.07}, {"part": "PF3", "count": 2, "distances_Å": {"Ru–P": 2.159}, "Hirshfeld_charge_e": -0.05}], "angles_degrees": {"P–Ru–P": [92, 93, 124, 170]}, "zero_point_energy_eV": 1.201, "atoms_Å": "Ru 0.000 0.000 0.000; F 1.463 0.196 2.908; P 0.143 0.541 2.153; F -0.849 -0.135 3.148; F -0.022 2.015 2.603; F -2.450 1.423 -1.411; P -2.050 0.672 -0.097; F -2.496 1.779 0.922; F -3.342 -0.217 0.009; F -1.329 -0.799 -2.951; P -0.074 -0.893 -2.035; F 0.994 -0.582 -3.124; F 0.079 -2.444 -1.981; F 1.626 1.997 -1.841; P 1.710 1.226 -0.481; F 3.202 0.753 -0.630; F 1.993 2.461 0.444"}}, {"species": "Ru(PF3)4⁺", "spin": "doublet", "⟨S²⟩_in_ωB97M-V": 0.75, "spins_relaxed": ["doublet", "quartet"], "starts_relaxed": {"by the learned potential": 20, "by DFT": 4}, "in_ωB97X-D3(BJ)": {"parts": [{"part": "Ru", "count": 1, "Hirshfeld_charge_e": 0.11, "Hirshfeld_spin": 0.95}, {"part": "PF3", "count": 4, "distances_Å": {"Ru–P": 2.284}, "Hirshfeld_charge_e": 0.22, "Hirshfeld_spin": 0.01}], "angles_degrees": {"P–Ru–P": [90, 180]}, "zero_point_energy_eV": 1.225, "atoms_Å": "Ru 0.000 0.000 0.000; F -2.534 1.943 0.906; P -1.713 1.478 -0.315; F -1.330 2.835 -0.935; F -2.840 1.013 -1.255; F 1.867 0.520 -2.630; P 0.454 0.050 -2.237; F 0.358 -1.297 -2.977; F -0.409 0.943 -3.153; F 0.408 -0.944 3.153; P -0.455 -0.052 2.237; F -0.359 1.295 2.978; F -1.868 -0.521 2.630; F 2.836 -1.014 1.264; P 1.713 -1.477 0.316; F 1.330 -2.837 0.928; F 2.540 -1.935 -0.903"}}, {"species": "Ru(PF3)4⁻", "spin": "doublet", "⟨S²⟩_in_ωB97M-V": 0.75, "starts_relaxed": {"by the learned potential": 17, "by DFT": 3}, "in_ωB97X-D3(BJ)": {"parts": [{"part": "Ru", "count": 1, "Hirshfeld_charge_e": -0.12, "Hirshfeld_spin": 0.57}, {"part": "PF3", "count": 1, "distances_Å": {"Ru–P": 2.129}, "Hirshfeld_charge_e": -0.16, "Hirshfeld_spin": 0.09}, {"part": "PF3", "count": 3, "distances_Å": {"Ru–P": 2.172}, "Hirshfeld_charge_e": -0.24, "Hirshfeld_spin": 0.11}], "angles_degrees": {"P–Ru–P": [96, 97, 118, 119]}, "zero_point_energy_eV": 1.135, "atoms_Å": "Ru 0.000 0.000 0.000; F 1.637 -1.589 2.315; P 0.413 -0.636 1.990; F -0.647 -1.466 2.827; F 0.727 0.407 3.141; F -2.841 1.496 -0.759; P -1.998 0.763 0.378; F -2.274 1.861 1.499; F -3.189 -0.179 0.857; F -0.062 -2.177 -2.483; P 0.215 -1.951 -0.930; F 1.595 -2.745 -0.912; F -0.638 -3.206 -0.446; F 1.839 2.316 -1.464; P 1.630 1.427 -0.159; F 3.155 0.981 -0.041; F 1.791 2.630 0.870"}}], "notes_on_the_results": {"doubts": ["The triplet of Ru(PF3)3 lies too close to its singlet to be sure of its spin."]}, "run_times": ["ωB97X-D3(BJ) relaxations of a neutral species, with its vibrations, and its single points in four functionals and with spin–orbit coupling, and its ions at that structure, its Hartree–Fock orbitals and its dipole in small fields, in PySCF, 2 runs (13 to 17 atoms): 1,800 to 5,528 s each on 16 vCPUs (AMD EPYC).", "search over the ions' shapes, conformers and spins, with the learned potential OrbMol-v2, 3 runs (4 to 17 atoms): 19 to 75 s each on 4 vCPUs (AMD EPYC).", "ωB97X-D3(BJ) relaxations of a cation, with its vibrations, and its single points in four functionals and with spin–orbit coupling, in PySCF, 2 runs (13 to 17 atoms): 2,431 to 5,921 s each on 16 vCPUs (AMD EPYC).", "ωB97X-D3(BJ) relaxations of an anion, with its vibrations, and its single points in four functionals and with spin–orbit coupling, in PySCF, 2 runs (13 to 17 atoms): 3,611 to 8,619 s each on 16 vCPUs (AMD EPYC).", "ωB97X-D3(BJ) relaxations of a neutral species, with its vibrations, and its single points in four functionals and with spin–orbit coupling, and its ions at that structure, its Hartree–Fock orbitals and its dipole in small fields, in PySCF (4 atoms): 63 s on 4 vCPUs (AMD EPYC).", "ωB97X-D3(BJ) relaxations of a cation, with its vibrations, and its single points in four functionals and with spin–orbit coupling, in PySCF (4 atoms): 135 s on 4 vCPUs (AMD EPYC).", "ωB97X-D3(BJ) relaxations of an anion, with its vibrations, and its single points in four functionals and with spin–orbit coupling, in PySCF (4 atoms): 226 s on 4 vCPUs (AMD EPYC)."]}